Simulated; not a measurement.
{"formula": "C10H8CdCl2N2", "space_group": "Pban", "property": "effective masses", "method": {"name": "r²SCAN+rVV10 without spin–orbit coupling or phonons, as the bare bands' conductivity masses, averaged over each edge's carriers at 300 K", "program": "The DFT code and BoltzTraP2 26.3.1"}, "notes": ["The layers lie in the ac plane.", "A carrier's mass is the harmonic mean over directions.", "The distance to the next band is the least at one k-point, among the states within 0.1 eV of the edge.", "Values are capped at 50 mₑ. A heavier mass is only rough, and the interpolation's noise can make it far too light.", "Coordinates of k are in the reciprocal axes of the conventional cell.", "The remaining notes are on the crystal's structure and ground state.", "The gap in r²SCAN+rVV10 is typically 20 to 30% too narrow, by our tests."], "caution": "Some of these results are doubtful; see the notes after them.", "structure": {"origin_choice": 2, "cell": {"a": 11.729, "b": 12.008, "c": 3.721}, "sites": [["N", "4g", 0.0506, 0.25, 0], ["H", "8m", 0.0429, 0.0869, 0.1677], ["H", "8m", 0.1686, 0.5783, 0.1708], ["Cd", "2a", 0.25, 0.25, 0], ["C", "4g", 0.6872, 0.25, 0], ["C", "8m", 0.0079, 0.6585, 0.0904], ["C", "8m", 0.1258, 0.6545, 0.0914], ["Cl", "4j", 0.25, 0.094, 0.5]], "relaxed_in": "r²SCAN+rVV10", "starting_structure": "a measured one from the Crystallography Open Database"}, "values": {"electron_mass_mₑ": 5.5, "electron_masses_by_direction_mₑ": {"along c": 2.0, "along a": 26, "along b": "over 50"}, "electron_mass_within_layers_mₑ": 3.8, "electron_density_of_states_mass_mₑ": 6.2, "effective_density_of_conduction_states_at_300_K_per_cm3": 3.9e+20, "conduction_bottom_at": "zone-boundary point k = (0, 0, 0.5)", "distance_to_the_next_conduction_band_eV": 0.0, "hole_mass_mₑ": 2.5, "hole_masses_by_direction_mₑ": {"along c": 0.92, "along a": 12, "along b": 19}, "hole_mass_within_layers_mₑ": 1.7, "hole_density_of_states_mass_mₑ": 7.4, "effective_density_of_valence_states_at_300_K_per_cm3": 5.1e+20, "valence_top_at": "Γ", "distance_to_the_next_valence_band_eV": 0.0}, "ground_state": {"method": "r²SCAN+rVV10", "program": "dft", "energy_above_hull_meV_per_atom": 189, "magnetic_order": "none"}, "notes_on_the_results": {"notes": ["Electrons, whose edge lies at the zone-boundary point k = (0, 0, 0.5): 2.03 mₑ along c, 25.5 along a and 59 along b, with a harmonic mean of 5.48. Within the layers the mass runs from 2.03 mₑ along c to 25.5 along a, with a harmonic mean of 3.77. Their density-of-states mass, with all bands and valleys, is 6.19 mₑ. At the edge's own wavevector, the next band lies 0.04 eV higher. Among the states within 0.1 eV of the edge, that vertical distance falls to zero."], "on_the_method": {"known_error": "We have no test on bands as narrow as its electrons', whose masses depend strongly on the functional, and whose real carriers often hop as small polarons, while in our tests the holes' masses of nine semiconductors were 13% off HSE06's."}}, "run_times": {"this_property": ["r²SCAN+rVV10 single point with band energies, 7 runs (46 atoms, 20 k-points): from 7 s (bands at 1 k-point) to 40 s (bands at 320 k-points) on 16 vCPUs (AMD EPYC), summing to 2.8 min.", "BoltzTraP2, band interpolation and Boltzmann transport (46 atoms, 8 bands, 454 irreducible k-points): 9 s on 4 vCPUs (Intel Xeon).", "Together these used 46 vCPU-minutes."]}}